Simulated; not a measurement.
{"formula": "PdCuAg", "space_group": "I4mm", "property": "relaxed structure and formation energy", "method": {"name": "r²SCAN", "program": "dft", "known_error": "On alloys and other crystals with few anions or none in our tests, it missed measured formation enthalpies by 0.05 eV per atom and volumes by 1.5% on average. Its competing phases and elements may have used any of our builds. Put on one zero, their energies agreed within 0.13 meV per atom in nine of ten, but about one magnetic run in fifty ended in another state."}, "notes": ["A learned potential took the relaxation's first steps, and DFT finished it. No distortion of lower symmetry was looked for, except any that an order of spins or orbitals brings, so the crystal may be unstable against one.", "The hull is built from a list of measured and predicted phases of these elements, in the same method. Most of those were relaxed by a learned potential and then loosely by DFT, which in a few left the potential's cell as it was.", "In our tests the cohesive energies of 22 transition metals missed by 0.4 eV per atom on average, and a compound carries its elements' errors in proportion.", "The states at the Fermi level are averaged over about 0.1 eV.", "The formation energy is relative to fcc Pd (ferromagnetic in r²SCAN, unlike the real metal; the moments lower that metal by about 10 meV per Pd atom), fcc Cu and fcc Ag.", "Our list of phases has no other structure of this formula, so none was compared."], "structure": {"cell": {"a": 2.891, "c": 10.428}, "sites": [["Pd", "2a", 0, 0, 0], ["Cu", "2a", 0, 0, 0.3508], ["Ag", "2a", 0, 0, 0.6869]], "relaxed_in": "r²SCAN", "before_relaxation": {"source": "a calculated one from the Alexandria database", "space_group": "I4mm", "cell": {"a": 2.891, "c": 10.841}, "sites": [["Pd", "2a", 0, 0, 0], ["Cu", "2a", 0, 0, 0.35], ["Ag", "2a", 0, 0, 0.6852]]}}, "values": {"formation_energy_eV_per_atom": -0.049, "energy_above_hull_meV_per_atom": 49, "cohesive_energy_eV_per_atom": 3.67, "band_gap_eV": 0.0, "states_at_fermi_level_per_eV_per_atom": 0.29, "unenhanced_sommerfeld_coefficient_mJ_per_K2_per_mol_of_atoms": 0.67, "density_g_per_cm3": 10.59, "volume_Å3_per_atom": 14.52, "magnetic_order": "none", "dimensions_of_bonding": 3, "is_polar": true, "nearest_neighbours_Å": {"Pd–Cu": 2.57, "Cu–Ag": 2.66}, "neighbours": {"Pd": "4 Cu at 2.57 Å, 4 Ag at 2.82 Å and 4 Pd at 2.89 Å", "Cu": "4 Pd at 2.57 Å, 4 Ag at 2.66 Å and 4 Cu at 2.89 Å [distorted cuboctahedron]", "Ag": "4 Cu at 2.66 Å, 4 Pd at 2.82 Å and 4 Ag at 2.89 Å"}, "lowest_mixture_of_other_formulas": [{"formula": "Pd3Cu4", "space_group": "R-3", "share_of_atoms": 0.467, "formation_energy_eV_per_atom": -0.121, "structure_is_from": "Alexandria"}, {"formula": "PdAg3", "space_group": "P4/mmm", "share_of_atoms": 0.444, "formation_energy_eV_per_atom": -0.075, "structure_is_by_analogy": true}, {"formula": "PdCu3", "space_group": "P4/mmm", "share_of_atoms": 0.089, "formation_energy_eV_per_atom": -0.102, "structure_is_from": "the Materials Project"}], "energy_above_that_mixture_meV_per_atom": 49}, "notes_on_the_results": {"notes": ["No lower state came from starting with parallel spins."]}, "run_times": {"relaxation_and_ground_state": ["The learned potential PET-MAD, first guess at the structure, which DFT may not use (3 atoms): 14 s on 4 vCPUs (Intel Xeon).", "r²SCAN single point, 4 runs (3 atoms): from 6 s (800 k-points, light settings) to 9 s (800 k-points, spin-polarised, light settings) on 4 vCPUs (AMD EPYC), summing to 30 s.", "r²SCAN relaxation (3 atoms, 972 k-points, 6 steps): 13 s on 4 vCPUs (AMD EPYC).", "r²SCAN relaxation (3 atoms, 6,561 k-points, 5 steps): 15 s on 16 vCPUs (AMD EPYC).", "r²SCAN single point with band energies (3 atoms, 1,125 k-points, bands at 387 k-points): 17 s on 4 vCPUs (AMD EPYC).", "Together these used 8.9 vCPU-minutes."]}}